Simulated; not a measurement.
{"fragment": "AlH2I", "formula": "AlH2I", "face": "IrAl(110)", "about": "Part of a network of reactions for the thermal atomic layer deposition of IrAl on itself. The slab was cut from the crystal at rev-vdW-DF2's lattice (a = 3.006 Å), and is 6.5 Å thick, with its lowest 50% of atoms held and Al and Ir outermost. In rev-vdW-DF2 it had the lowest surface energy, by only 1 to 3%, of 8 endings of 5 low-index faces that aren't polar, each in its smallest cell, at chemical potentials midway between those of the film's equilibria with its two neighbouring solids. In rev-vdW-DF2's tests of this slab with Cl, CO and an adatom, a finer k-mesh than the energies' moved an energy of adsorption by up to 0.04 eV (2.2%), a wider cell (where the site was the same) by 0.02 eV (1.0%), and more held layers by 0.08 eV (4.1%), where the percentages are of those energies' mean size.", "method": "Plane-wave PAW DFT. rev-vdW-DF2 made the structures and vibrations, from starts that learned potentials proposed, and r²SCAN+rVV10, optB88-vdW and RPBE are single points on those structures. optB88-vdW is close kin to rev-vdW-DF2, so their agreement shows little, and RPBE has no dispersion, so it binds large fragments too weakly. A star marks what is adsorbed. Each fragment is alone in its cell on a clean face, where a film that grows is crowded and rough. Energies are electronic, with no zero-point energy unless they say so. The slab is Al32Ir32, with its lowest 32 atoms held, in a cell of 1.02 nm² by 25 Å, with a dipole correction. Its k-mesh is 2×2 shifted for structures and 3×3 for energies, which are extrapolated from a Gaussian smearing of 0.2 eV. Each energy had a search for lower electronic states. rev-vdW-DF2's also tested for a magnet, and the other methods have spin only where it found one. Free molecules and solids were relaxed in rev-vdW-DF2 too, in cells and meshes of their own, and each method has one cutoff for them and the slab. Atoms count as bonded within 1.22 times the sum of their covalent radii plus 0.1 Å, and hollows of different stacking aren't told apart. Wavenumbers are with the slab held still, so by the reduced mass the stretch of a bond to one of its atoms is too low, by up to about half where that atom is much the lighter.", "search": "The learned potential PET-MAD relaxed 40 starts, which were made by docking it at random sites. It then tried 16 changes to the lowest. Another learned potential relaxed 96 more starts. DFT relaxed 6 of the proposed structures.", "known_errors": ["Against 9 binding energies of H, O and small molecules on Ru, Rh and Ir, derived from measurements, the mean absolute error was 0.33 eV (29% of the mean size) in rev-vdW-DF2, 0.49 (43%) in r²SCAN+rVV10, 0.33 (29%) in optB88-vdW and 0.29 (25%) in RPBE. In rev-vdW-DF2, all of them were too strong. RPBE's error is mostly that of NH₃ and two alkanes, which it binds too weakly or not at all. In rev-vdW-DF2, 7 differences between them of over 0.2 eV (0.61 on average) were 25% off, and 100% had the right sign. So rev-vdW-DF2 missed our pass mark (0.2 eV and 25%, with differences under 50% off and 85% right in sign). Trends between faces are barely tested. No measured case had a halogen, a precursor or a large ligand, or was on Mo or a compound.", "In all 26 whole reactions that were checked against tabulated enthalpies (of metal halides, carbonyls and RuO₄), all four methods put the way from the gaseous precursor to the film too far uphill, by a mean 1.6 to 1.9 eV a molecule (47% to 57% of the mean size). Their spread doesn't show this error, and how it's shared among the steps is unknown.", "A random 75 early fragments were searched again, about three times as hard and from another seed. In rev-vdW-DF2 that found a state over 0.1 eV lower (3% of a mean formation energy) in 6 of them, by at most 0.8 eV. The larger ones among them had had about 50 to 65 starts on PET-MAD, where later ones have 112."], "first_starts_that_became_something_else_on_PET-MAD": {"AlH* + H* + I*": 13, "Al* + 2 H* + I*": 9, "AlHI* + H*": 6, "AlI* + 2 H*": 4, "others": 2}, "adsorption_energy_eV": {"reaction": "AlH2I(g) → AlH2I*", "rev-vdW-DF2": -3.69, "r²SCAN+rVV10": -4.28, "optB88-vdW": -3.48, "RPBE": -3.12, "range": "1.16 eV, 32% of their mean size (0.80 eV without RPBE)", "signs": "agree"}, "formation_energy_eV": {"reaction": "Al(solid) + HI(g) + 0.5 H2(g) → AlH2I*", "rev-vdW-DF2": -3.74, "r²SCAN+rVV10": -4.27, "optB88-vdW": -3.73, "RPBE": -3.24, "range": "1.03 eV, 28% of their mean size (0.54 eV without RPBE)", "signs": "agree"}, "desorption": {"about": "Whole, by detailed balance with an ideal gas, assuming that every collision sticks with no barrier, on 15 sites a nm². It may react sooner. The adsorbate's atoms vibrate harmonically on a rigid slab, with imaginary modes and those under 50 cm⁻¹ raised to that, which understates the entropy of what is loosely bound.", "°C": [200, 300, 400], "rev-vdW-DF2_zero_point_change_on_adsorbing_eV": 0.05, "free_energy_of_adsorption_at_10_Pa_eV": {"rev-vdW-DF2": [-2.37, -2.12, -1.86], "r²SCAN+rVV10": [-2.97, -2.71, -2.45], "optB88-vdW": [-2.17, -1.91, -1.66], "RPBE": [-1.81, -1.55, -1.3]}, "log10_rate_constant_per_s": {"rev-vdW-DF2": [-21.5, -14.8, -10.2], "r²SCAN+rVV10": [-27.8, -20.0, -14.6], "optB88-vdW": [-19.3, -13.0, -8.7], "RPBE": [-15.4, -9.9, -6.0], "range": [12.4, 10.1, 8.6], "range_without_RPBE": [8.5, 7.0, 5.9]}}, "in_rev-vdW-DF2": {"bonded": "Al to 2 Al and 2 Ir; H to 1 Ir (×2)", "bonds_to_the_slab_Å": {"Al1–Ir(s)": [2.43, 2.43], "Al1–Al(s)": [2.81, 3.11], "H2–Ir(s)": [1.64], "H3–Ir(s)": [1.64]}, "own_bonds_Å": {"Al1–I4": 2.46}, "bader_charge_e": 0.86, "bader_charges_e": {"Al1": 1.94, "H2": -0.2, "H3": -0.2, "I4": -0.69}, "work_function_eV": {"clean": 5.22, "with_it": 5.01}, "d_band_centre_of_the_bonded_atoms_when_clean_eV": -1.69, "largest_move_of_a_slab_atom_Å": 0.2, "wavenumbers_cm-1": "17 29 110 135 234 315 326 473 537 543 1934 1938", "poses_and_their_eV_above_it_on_the_structures_mesh": [["Al to 2 Al and 2 Ir; H to 1 Ir (×2)", 0.0], ["Al to 2 Al and 2 Ir; H to 1 Al; H to 1 Ir", 0.47], ["Al to 1 Al and 2 Ir; H to 1 Ir; I to 1 Al and 1 Ir", 0.73], ["Al to 2 Al and 1 Ir; H to 1 Ir; I to 1 Ir", 0.81]], "structure_Å": "Al1 0.00 0.00 1.82; H2 1.73 1.17 1.44; H3 -0.52 -2.03 1.44; I4 0.02 -0.01 4.28; Al(s) -1.65 1.17 -0.12; Al(s) 1.98 -1.40 -0.13; Ir(s) -0.74 -1.37 -0.05; Ir(s) 1.05 1.15 -0.05"}, "run_times": ["a search for a fragment's poses with the learned potential PET-MAD (68 atoms): 106 s on 16 vCPUs (AMD EPYC).", "relaxations with a learned potential, and not DFT (68 atoms): 14 s on one shared H100.", "rev-vdW-DF2 relaxation of a slab, 7 runs (64 to 68 atoms): 18 to 113 s each on 16 vCPUs (AMD EPYC, Intel Xeon).", "rev-vdW-DF2 single point on a slab, with a search for lower electronic states, 3 runs (64 to 68 atoms): 13 to 607 s each on 16 vCPUs (AMD EPYC, Intel Xeon).", "r²SCAN+rVV10 single point on a slab, with a search for lower electronic states, 2 runs (64 to 68 atoms): 79 to 102 s each on 16 vCPUs (AMD EPYC).", "optB88-vdW single point on a slab, with a search for lower electronic states, 2 runs (64 to 68 atoms): 30 to 124 s each on 16 vCPUs (AMD EPYC, Intel Xeon).", "RPBE single point on a slab, with a search for lower electronic states, 2 runs (64 to 68 atoms): 19 to 48 s each on 16 vCPUs (AMD EPYC).", "rev-vdW-DF2 force constants of an adsorbate by finite differences in the DFT code (68 atoms): 317 s on 16 vCPUs (Intel Xeon)."]}